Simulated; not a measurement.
{"defect": "a dangling bond on Si, backed by two Si and one O", "passivant": "F", "place": "0.8 Å into the Si from interface 2, Si(001) under SiO₂", "stack": "SiO₂ on Si(001) (model 3)", "series": ["one dangling bond's passivants (at H111, a dangling bond on Si, backed by two Si and one O) in a stack of SiO₂ on Si(001) (model 3), by the passivant", "F on the dangling bonds in a stack of SiO₂ on Si(001) (model 3)", "F, at the dangling bond that H111 leaves in a stack of SiO₂ on Si(001) (model 3), and in stacks of the same bonding, by the channel's share of Ge"], "model": "The clean cell has 208 atoms and is 10.9 × 10.9 Å in the plane. It repeats 18 Å of Si and 12 Å of amorphous SiO₂, with no vacuum. In the plane the Si has r²SCAN's lattice constant (a = 5.444 Å). The film is one small, fully bonded network of about 2.2 g/cm³, which stands in for the glass. The channel's atoms with one, two and three bonds to O number 2, 5 and 2 at interface 1, and 2, 5 and 0 at interface 2. The cell is one of 48 networks that were annealed by switching bonds under a model of springs, with six H atoms on chosen sorts of site. The learned potential PET-MAD relaxed the lowest, and r²SCAN chose among eight for a low energy, a clean gap, a small field in the channel and a usual density. The cell was aged until 47 anneals and pushes with PET-MAD proposed nothing that r²SCAN put 0.01 eV lower. r²SCAN then relaxed its atoms and its period. A real interface has many local structures, and this is only one. The disorder of so small a cell leaves a built-in field of about 0.5 V/nm in the film, in HSE06, which shifts its levels with depth.", "method": "Plane-wave PAW DFT in our DFT code, with waves that fade out about a cutoff of 510 eV and end at 561, the one k-point (¼, ¼, ¼) and 0.01 eV of Gaussian smearing. The meta-GGA r²SCAN and the screened hybrid HSE06 each relaxed all the atoms, at a fixed lattice. The learned potential PET-MAD, which knows no charge, relaxed 11 starts of the bare defect and 40 with the passivant, and proposed their forms. Rough neutral single points, and then the relaxed states' orbitals, suggested which charges could be stable with the Fermi level between about -1.6 and 2.7 eV on HSE06's scale below. No charge past ±4 was tried, nor past ±2 in a cell that differs from the clean one only by an O atom or an added H. r²SCAN relaxed the likeliest forms, and any that were built by rule, with the charge +1, 0 or −1 when bare and 0 with the passivant. In each charge that the passivated one held, it also relaxed any new form among the lowest two that another learned potential found from those forms and 32 or more distortions. For the passivated defect that search had two rounds, whose starts and forms are counted together, repeats included. The second had more and other distortions, and handed up to twice as many forms to r²SCAN. HSE06 relaxed the lowest of them, and further starts. Each charge's lowest state was then solved again with a free spin and a search for lower electronic states. A charge counts only if it stays at the defect, and its periodic images are removed by this study's own solution of Komsa and Pasquarello's model for layered dielectrics. The single points are only of the charges that HSE06 holds. So small a cell can't show a shallow level. A layer's band edges are calculated apart, in the same functional on a k-mesh, and lined up by the potential at its inner atoms. They are the bulk material's, and lack a thin layer's confinement, though a monolayer's are those of the lone sheet. A crystal's have r²SCAN's shift from spin–orbit coupling, which nothing else has, and a glass's lie in the tails of its bands. No energy has vibrations or temperature.", "known_errors": "Against 10 measured activation energies of H₂'s reaction with dangling bonds and of the H's loss, with zero-point terms, HSE06 was 0.35 eV off on average (16% of their size). That missed our marks, but beat predicting no change between like cases. The others' mean misses were: HISS 0.36 eV (17%), r²SCAN 0.39 eV (18%). At the Si and Ge of a channel, its barriers counted from H₂ in the gas were on average 0.33 eV too low (21%), and its energies to free an H atom 0.48 eV too high (18%). Some of the measured barriers count from H₂ dissolved in the oxide, which could move that first error by 0.1 eV (6%) either way. Those are all in Si, SiGe, SiC or SiO₂, and no other material's, passivant's or step's energy was checked. r²SCAN's anharmonic X–H stretches were on average 2.6% from 12 measured ones, some of them on free surfaces. That failed our check, as it did no better between like cases than predicting no change. Against 10 measured levels of dangling bonds at Si and SiC under SiO₂, HSE06 was 0.58 eV off on average (28% of the gap). That failed our check, as it did no better between like cases than predicting no change. On Si its +1/0 levels were on average 0.31 eV too low (28%), and its 0/−1 levels 0.13 eV too high (12%). On SiC those of a C adatom over a second-layer C, which may not be the measured centre, were 2.01 eV too high (62%). Against 46 measured levels of main-group defects in bulk crystals, placed in the middle of such stacks' channels, HSE06 gave a value for 43, and was 0.13 eV off on average (7% of the gap). That missed our marks, but beat predicting no change between like cases. Against 24 measured levels of transition metals placed likewise, HSE06 was 0.18 eV off on average (13% of the gap). That passed our check. Against 9 measured levels in insulators, which are less surely assigned, HSE06 gave a value for 7, and was 0.54 eV off on average (8% of the insulator's calculated gap), mostly too low. That missed our marks, but beat predicting no change between like cases. Against 36 measured valence offsets at insulators, HSE06 was 0.73 eV off on average (36% of their size), mostly too low. That missed our marks, but beat predicting no change between like cases. HSE06's isotropic hyperfine couplings were a median of 22% from 9 measured ones. That missed our marks, but beat predicting no change between like cases. This stack's HSE06 barrier for holes from Si into amorphous SiO₂, as a mean over its interfaces, is 0.69 eV (15%) under the median of 4 laboratories' measurements. This stack's HSE06 barrier for electrons from the valence edge of Si into amorphous SiO₂, as a mean over its interfaces, is 0.55 eV (13%) under the median of 2 laboratories' measurements. A 4×4 k-mesh moved r²SCAN's formation energies of seven defects by up to 0.03 eV (about 1%) in a stack on Si that is 12 Å wide, and a Si vacancy's by 0.18 eV (about 5%) in one of 11 Å. The search for forms had one round unless the method says two, and it can miss a lower one, above all in a glass. After one round, a harder search put some charge over 0.1 eV lower in r²SCAN in 18 of 70 random defects, by 0.55 eV on average (19% of those formation energies) and up to 1.3. After two, a third round did so in 8 of 50 others, by 0.47 eV on average (23% of those formation energies) and up to 1.0. A state with fewer than two unpaired electrons had our DFT code's light search for lower electronic states, and its standard one lowered none of 180 such states. In 139 defects, VASP's r²SCAN levels on the same structures differed by 0.02 eV on average (0.8% of the first layer's HSE06 gap). In 73 cases drawn at random, a wider search from another seed found a passivated form over 0.1 eV lower in r²SCAN for 21, by up to 3.44 eV (74% of its binding energy). In 69 cases, VASP's r²SCAN binding energy on the same structures differed by 0.03 eV on average (0.5%).", "notes": ["The stack was built round an H atom at this site, so a larger passivant may have less room than one that was there as the insulator grew.", "In each charge the search preferred forms in which the passivant stays as a cap on that atom. One with other bonds can be lower.", "The lone interstitial: In HSE06's charge +1 it brings the new bonds Si55–F209 and Si61–F209. In HSE06's charge −1 it brings the new bond Si54–F209.", "Bare: At a level outside the gap of Si, one of the two charges would in time give its carrier to those bands. It stays at the defect here, since this thin cell's gap is wider or its own atoms hold it.", "With the passivant: No other charge was run, as no form had an orbital at the defect that could take one in that range. This cell can't show a shallow level."], "conventions": "Edges, levels and orbitals count from each functional's own valence edge of Si, where that layer comes nearest to the bare defect, though a lone interstitial inside that layer counts from the edge at its own place. A built-in field makes that edge vary with depth, which moves any energy that changes the charge. A binding energy is what it takes to remove the passivant, and a reaction energy is negative where passivation gives energy off. An energy at an edge or at mid-gap has the Fermi level there in Si, and each defect in its lowest held charge. Atoms keep their numbers in the clean stack, added ones follow those, and z runs across the layers. Each near atom is at its periodic image nearest the defect, so a bond may cross the cell's edge. An IAO charge is an atom's charge in our DFT code's intrinsic atomic orbitals.", "band_edges_eV": {"HSE06": {"Si": {"valence": 0.0, "conduction": 1.13}, "amorphous SiO₂": {"valence": -4.15, "conduction": 3.33}}, "HISS": {"Si": {"valence": 0.0, "conduction": 1.41}, "amorphous SiO₂": {"valence": -4.64, "conduction": 3.9}}, "TASK": {"Si": {"valence": 0.0, "conduction": 1.0}, "amorphous SiO₂": {"valence": -3.91, "conduction": 4.59}}, "r²SCAN": {"Si": {"valence": 0.0, "conduction": 0.76}, "amorphous SiO₂": {"valence": -3.55, "conduction": 2.81}}, "G₀W₀ from HSE06, in the bulk crystal, on HSE06's scale, with no like correction to the defect's levels": {"known_error": "G₀W₀'s edges aren't shown to be better than the hybrids'. It has no vertex terms or vibrations, its gap of Si is 1.41 eV, or 26% over the 1.12 measured at room temperature, and a start from r²SCAN made seven crystals' gaps 6 to 15% narrower.", "Si": {"valence": -0.55, "conduction": 0.86}}}, "binding_energy_eV": {"against a free F atom": {"with both in charge 0": {"HSE06": 5.63, "HISS": 5.74, "r²SCAN": 5.84}, "at the valence edge": {"HSE06": 5.08, "HISS": 5.06, "r²SCAN": 5.56}, "at mid-gap": {"HSE06": 5.63, "HISS": 5.74, "r²SCAN": 5.84}, "at the conduction edge": {"HSE06": 5.63, "HISS": 5.74, "r²SCAN": 5.84}}, "against interstitial F, as found at one place 8.1 Å into the Si": {"at the valence edge, where HSE06 gives that the charge +1": {"HSE06": 1.78, "r²SCAN": 2.28}, "at mid-gap, where HSE06 gives that the charge +1": {"HSE06": 2.89, "r²SCAN": 2.93}, "at the conduction edge, where HSE06 gives that the charge −1": {"HSE06": 3.01, "r²SCAN": 3.12}}}, "reaction_energy_at_mid-gap_eV": {"exchanging atoms with F₂ molecules": {"HSE06": -4.86, "HISS": -5.09, "r²SCAN": -4.99}, "from HF, giving off 1/2 H₂": {"HSE06": -1.95, "HISS": -2.05, "r²SCAN": -2.17}}, "effect on the gap of Si": {"bare, it has a deep level in the gap; with the passivant, it is neutral across the gap": ["HSE06", "HISS", "r²SCAN"]}, "lowest_held_charges_as_the_Fermi_level_rises_through_that_gap": {"bare": {"HSE06": ["+1", "0"], "HISS": ["+1", "0"], "TASK": ["+1", "0"], "r²SCAN": ["+1", "0"]}, "passivated": {"HSE06": ["0"], "HISS": ["0"], "r²SCAN": ["0"]}}, "charge_transition_levels_eV": {"bare": {"+1/0": {"HSE06": 0.55, "HISS": 0.68, "TASK": 0.33, "r²SCAN": 0.28}, "0/−1": {"HSE06": 1.3, "HISS": 1.72, "TASK": 1.26, "r²SCAN": 1.11}}, "passivated": "No deep level was found."}, "agreement_of_the_functionals": {"spread_of_the_binding_energy_at_mid-gap": "0.21 eV, or 4% of HSE06's binding energy", "all_give_the_reaction_with_the_elements_one_sign": true, "all_give_one_effect_on_the_gap": true}, "bare_at_mid-gap_in_HSE06": [{"charge": "0", "net_spin_moment_mu_B": 1, "atoms": [{"atom": "Si1", "bonds_angstrom": {"O154": 1.635, "Si10": 2.324, "Si9": 2.329}, "bond_angles_degrees": [109.3, 110.8, 116.5], "iao_charge": 0.55, "iao_charge_in_the_clean_stack": 0.7}], "largest_move_of_a_host_atom_angstrom": {"within 5 Å": 0.39, "beyond": 0.07}, "hirshfeld_spins": {"Si1": 0.53}, "hyperfine_couplings_MHz": [{"atom": "Si1", "isotope": "Si-29", "isotropic": -477.7, "principal_values": [-608.5, -414.6, -410.0]}, {"atom": "Si22", "isotope": "Si-29", "isotropic": -42.5, "principal_values": [-52.3, -38.3, -36.8]}, {"atom": "O187", "isotope": "O-17", "isotropic": -43.5, "principal_values": [-51.9, -39.4, -39.3]}, {"atom": "Si9", "isotope": "Si-29", "isotropic": -33.2, "principal_values": [-43.6, -29.5, -26.6]}], "localised_orbitals": [{"eV": 0.18, "spin": "up", "filling": 1.0, "share_on_the_near_atoms": 0.82, "largest_shares": {"Si1": 0.42, "Si9": 0.08, "Si10": 0.07, "O154": 0.06}}], "included_correction_for_periodic_images_eV": 0.0}], "passivated_in_HSE06": [{"charge": "0", "net_spin_moment_mu_B": 0, "atoms": [{"atom": "F209", "bonds_angstrom": {"Si1": 1.595}, "iao_charge": -0.54}, {"atom": "Si1", "bonds_angstrom": {"F209": 1.595, "O154": 1.623, "Si9": 2.325, "Si10": 2.358}, "bond_angles_degrees": [98.5, 102.4, 104.1, 110.6, 120.1, 122.1], "iao_charge": 1.12, "iao_charge_in_the_clean_stack": 0.7}], "new_bonds_angstrom": {"Si1–F209": 1.6}, "largest_move_of_a_host_atom_angstrom": {"within 5 Å": 0.14, "beyond": 0.06}, "included_correction_for_periodic_images_eV": 0.0, "near_atoms_angstrom": {"Si1": [-0.19, -0.55, 0.54], "F209": [0.19, 0.55, -0.54], "O154": [-0.96, -1.67, -0.35], "Si9": [-1.41, 0.81, 1.99], "Si10": [1.43, -1.78, 1.73], "O187": [2.59, 1.08, -0.66], "Si129": [-1.79, -2.13, -1.66], "O156": [-1.98, 2.52, -0.59], "O178": [1.29, 0.64, -2.98], "O189": [-2.46, -0.82, -2.36], "Si6": [-2.89, 1.97, 0.63], "Si133": [2.72, 0.81, -2.26], "O207": [-0.27, 2.74, -2.58], "Si2": [3.03, 2.26, 0.38], "Si142": [0.14, 1.57, -3.61], "Si139": [-1.34, 3.53, -1.67], "O162": [-1.14, 0.68, -4.04], "Si22": [-2.69, -0.56, 3.33], "Si19": [0.05, -3.13, 3.11]}}], "run_times": ["r²SCAN relaxation in our DFT code, 30 runs (207 to 209 atoms): 37 to 885 s each on 16 vCPUs (AMD EPYC, AMD EPYC 9755, AMD EPYC 9R45, Intel Xeon, Intel Xeon 6975P-C).", "search of the defect's forms with the learned potential PET-MAD, 5 runs (207 to 209 atoms): 125 to 282 s each on 16 vCPUs (AMD EPYC, Intel Xeon).", "r²SCAN single point with a search for lower states in our DFT code, 5 runs (207 to 208 atoms): 67 to 135 s each on 16 vCPUs (AMD EPYC, Intel Xeon 6975P-C).", "r²SCAN rough single points on the proposed forms in our DFT code, 6 runs (207 to 209 atoms): 14 to 100 s each on 16 vCPUs (AMD EPYC).", "HSE06 relaxation in our DFT code, 4 runs (207 to 208 atoms): 16 to 28 s each on one H200.", "HSE06 single point with a search for lower states in our DFT code, 4 runs (207 to 208 atoms): 27 to 28 s each on one H200.", "HSE06 relaxation in our DFT code, 5 runs (207 to 209 atoms): 14 to 32 s each on one H100.", "HISS single point with a search for lower states in our DFT code, 4 runs (207 to 208 atoms): 39 to 51 s each on one H200.", "TASK single point with a search for lower states in our DFT code, 4 runs (207 to 208 atoms): 68 to 100 s each on 16 vCPUs (AMD EPYC).", "relaxations with a learned potential, and not DFT, 6 runs (208 to 209 atoms): 3 to 13 s each on one shared H100.", "HSE06 relaxation in our DFT code (208 atoms): 449 s on 16 vCPUs (AMD EPYC 9755).", "HSE06 single point with a search for lower states in our DFT code (208 atoms): 866 s on 16 vCPUs (AMD EPYC).", "HISS single point with a search for lower states in our DFT code (208 atoms): 918 s on 16 vCPUs (Intel Xeon).", "r²SCAN relaxation in our DFT code, 7 runs (208 to 209 atoms): 10 to 16 s each on one H100.", "r²SCAN single point with a search for lower states in our DFT code, 3 runs (209 atoms): 10 s each on one H100.", "HSE06 single point with a search for lower states in our DFT code, 3 runs (209 atoms): 27 to 31 s each on one H100."]}